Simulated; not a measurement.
{"series": "Responses to fields and strains: Al0.83Sc0.17N with n Y on cation sites, in a cell of 48 formula units, stress-free", "what_changes": "the number n", "about": "These values are gathered from the members' own records, and the series may have further members that aren't given here. A pair of members is compared in the methods that have both. The methods disagree on it if two put it in opposite orders, each by more than any stated margin, and it's otherwise too close to tell if one is within that margin. Signs are counted likewise. A percentage is null where the mean size is within the margin. Agreement between methods doesn't show that they're right.", "quantities": [{"quantity": "the wurtzite phase's static permittivity along c", "methods_and_checks": ["DFT, for one domain at 0 K, from structures that the learned potential PET-MAD proposed. Each functional has its own relaxations. Against measurements, the static permittivity of stress-free cells in r²SCAN+rVV10 had errors of −35 to +15% (9 values) in AlN and its alloys."], "members": [{"member": "n = 0 (Al40Sc8N48)", "r²SCAN+rVV10": 10.92, "r²SCAN": 10.94, "PBEsol": 11.66, "LDA": 11.41, "HSE06": 10.86}, {"member": "n = 1 (Al39Sc8YN48)", "r²SCAN+rVV10": 11.01, "r²SCAN": 11.03, "PBEsol": 11.77, "LDA": 11.52, "HSE06": 10.94}, {"member": "n = 2 (Al38Sc8Y2N48)", "r²SCAN+rVV10": 11.25, "r²SCAN": 11.28, "PBEsol": 12.03, "LDA": 11.78, "HSE06": 11.18}, {"member": "n = 4 (Al36Sc8Y4N48)", "r²SCAN+rVV10": 12.14, "r²SCAN": 12.17, "PBEsol": 12.99, "LDA": 12.73, "HSE06": 12.05}, {"member": "n = 6 (Al34Sc8Y6N48)", "r²SCAN+rVV10": 12.8, "r²SCAN": 12.81, "PBEsol": 13.69, "LDA": 13.44, "HSE06": 12.68}, {"member": "n = 8 (Al32Sc8Y8N48)", "r²SCAN+rVV10": 12.98, "r²SCAN": 13.01, "PBEsol": 13.9, "LDA": 13.63, "HSE06": 12.87}], "agreement": {"margin": 0.05, "all methods": {"on_each_member's_sign": {"agree": 6, "disagree": 0}, "on_each_pair's_order": {"agree": 15, "disagree": 0}}, "r²SCAN against r²SCAN+rVV10": {"on_each_member's_sign": {"agree": 6, "disagree": 0}, "on_each_pair's_order": {"agree": 15, "disagree": 0}, "mean_difference": 0.0233, "mean_absolute_difference_as_percent_of_the_mean_size": 0.2, "mean_absolute_difference_in_changes_between_members_as_percent_of_their_mean_size": 0.8}, "PBEsol against r²SCAN+rVV10": {"on_each_member's_sign": {"agree": 6, "disagree": 0}, "on_each_pair's_order": {"agree": 15, "disagree": 0}, "mean_difference": 0.823, "mean_absolute_difference_as_percent_of_the_mean_size": 6.9, "mean_absolute_difference_in_changes_between_members_as_percent_of_their_mean_size": 8.2}, "LDA against r²SCAN+rVV10": {"on_each_member's_sign": {"agree": 6, "disagree": 0}, "on_each_pair's_order": {"agree": 15, "disagree": 0}, "mean_difference": 0.568, "mean_absolute_difference_as_percent_of_the_mean_size": 4.8, "mean_absolute_difference_in_changes_between_members_as_percent_of_their_mean_size": 7.5}, "HSE06 against r²SCAN+rVV10": {"on_each_member's_sign": {"agree": 6, "disagree": 0}, "on_each_pair's_order": {"agree": 15, "disagree": 0}, "mean_difference": -0.0867, "mean_absolute_difference_as_percent_of_the_mean_size": 0.7, "mean_absolute_difference_in_changes_between_members_as_percent_of_their_mean_size": 2.7}}}, {"quantity": "the wurtzite phase's e33, in C/m²", "methods_and_checks": ["DFT, for one domain at 0 K, from structures that the learned potential PET-MAD proposed. Each functional has its own relaxations. Against measurements, the constants e of stress-free cells in r²SCAN+rVV10 had errors of −13 to +24% (14 values) in AlN and its alloys."], "members": [{"member": "n = 0 (Al40Sc8N48)", "r²SCAN+rVV10": 1.99, "r²SCAN": 1.92, "PBEsol": 2.08, "LDA": 2.18, "HSE06": 2.01}, {"member": "n = 1 (Al39Sc8YN48)", "r²SCAN+rVV10": 1.95, "r²SCAN": 1.88, "PBEsol": 2.04, "LDA": 2.14, "HSE06": 1.97}, {"member": "n = 2 (Al38Sc8Y2N48)", "r²SCAN+rVV10": 1.96, "r²SCAN": 1.89, "PBEsol": 2.06, "LDA": 2.16, "HSE06": 1.99}, {"member": "n = 4 (Al36Sc8Y4N48)", "r²SCAN+rVV10": 2.16, "r²SCAN": 2.09, "PBEsol": 2.29, "LDA": 2.39, "HSE06": 2.19}, {"member": "n = 6 (Al34Sc8Y6N48)", "r²SCAN+rVV10": 2.27, "r²SCAN": 2.19, "PBEsol": 2.41, "LDA": 2.52, "HSE06": 2.29}, {"member": "n = 8 (Al32Sc8Y8N48)", "r²SCAN+rVV10": 2.25, "r²SCAN": 2.17, "PBEsol": 2.39, "LDA": 2.49, "HSE06": 2.27}], "agreement": {"margin": 0.015, "all methods": {"on_each_member's_sign": {"agree": 6, "disagree": 0}, "on_each_pair's_order": {"agree": 14, "disagree": 0, "too_close_to_tell": 1}}, "r²SCAN against r²SCAN+rVV10": {"on_each_member's_sign": {"agree": 6, "disagree": 0}, "on_each_pair's_order": {"agree": 14, "disagree": 0, "too_close_to_tell": 1}, "mean_difference": -0.0733, "mean_absolute_difference_as_percent_of_the_mean_size": 3.5, "mean_absolute_difference_in_changes_between_members_as_percent_of_their_mean_size": 3.0}, "PBEsol against r²SCAN+rVV10": {"on_each_member's_sign": {"agree": 6, "disagree": 0}, "on_each_pair's_order": {"agree": 14, "disagree": 0, "too_close_to_tell": 1}, "mean_difference": 0.115, "mean_absolute_difference_as_percent_of_the_mean_size": 5.5, "mean_absolute_difference_in_changes_between_members_as_percent_of_their_mean_size": 16.3}, "LDA against r²SCAN+rVV10": {"on_each_member's_sign": {"agree": 6, "disagree": 0}, "on_each_pair's_order": {"agree": 14, "disagree": 0, "too_close_to_tell": 1}, "mean_difference": 0.217, "mean_absolute_difference_as_percent_of_the_mean_size": 10.3, "mean_absolute_difference_in_changes_between_members_as_percent_of_their_mean_size": 18.2}, "HSE06 against r²SCAN+rVV10": {"on_each_member's_sign": {"agree": 6, "disagree": 0}, "on_each_pair's_order": {"agree": 14, "disagree": 0, "too_close_to_tell": 1}, "mean_difference": 0.0233, "mean_absolute_difference_as_percent_of_the_mean_size": 1.1, "mean_absolute_difference_in_changes_between_members_as_percent_of_their_mean_size": 3.0}}}, {"quantity": "the wurtzite phase's d33 with its plane clamped, in pm/V", "methods_and_checks": ["DFT, for one domain at 0 K, from structures that the learned potential PET-MAD proposed. Each functional has its own relaxations. Against measurements, the constants d of stress-free cells in r²SCAN+rVV10 had errors of −22 to +28% (9 values) in AlN and its alloys."], "members": [{"member": "n = 0 (Al40Sc8N48)", "r²SCAN+rVV10": 6.98, "r²SCAN": 6.71, "PBEsol": 7.99, "LDA": 8.1, "HSE06": 7.11}, {"member": "n = 1 (Al39Sc8YN48)", "r²SCAN+rVV10": 6.97, "r²SCAN": 6.71, "PBEsol": 8.01, "LDA": 8.13, "HSE06": 7.11}, {"member": "n = 2 (Al38Sc8Y2N48)", "r²SCAN+rVV10": 7.16, "r²SCAN": 6.88, "PBEsol": 8.29, "LDA": 8.4, "HSE06": 7.34}, {"member": "n = 4 (Al36Sc8Y4N48)", "r²SCAN+rVV10": 8.66, "r²SCAN": 8.34, "PBEsol": 10.14, "LDA": 10.23, "HSE06": 8.87}, {"member": "n = 6 (Al34Sc8Y6N48)", "r²SCAN+rVV10": 9.88, "r²SCAN": 9.46, "PBEsol": 11.58, "LDA": 11.77, "HSE06": 10.07}, {"member": "n = 8 (Al32Sc8Y8N48)", "r²SCAN+rVV10": 10.03, "r²SCAN": 9.64, "PBEsol": 11.86, "LDA": 11.94, "HSE06": 10.27}], "agreement": {"margin": 0.05, "all methods": {"on_each_member's_sign": {"agree": 6, "disagree": 0}, "on_each_pair's_order": {"agree": 14, "disagree": 0, "too_close_to_tell": 1}}, "r²SCAN against r²SCAN+rVV10": {"on_each_member's_sign": {"agree": 6, "disagree": 0}, "on_each_pair's_order": {"agree": 14, "disagree": 0, "too_close_to_tell": 1}, "mean_difference": -0.323, "mean_absolute_difference_as_percent_of_the_mean_size": 3.9, "mean_absolute_difference_in_changes_between_members_as_percent_of_their_mean_size": 4.7}, "PBEsol against r²SCAN+rVV10": {"on_each_member's_sign": {"agree": 6, "disagree": 0}, "on_each_pair's_order": {"agree": 14, "disagree": 0, "too_close_to_tell": 1}, "mean_difference": 1.36, "mean_absolute_difference_as_percent_of_the_mean_size": 16.5, "mean_absolute_difference_in_changes_between_members_as_percent_of_their_mean_size": 25.2}, "LDA against r²SCAN+rVV10": {"on_each_member's_sign": {"agree": 6, "disagree": 0}, "on_each_pair's_order": {"agree": 14, "disagree": 0, "too_close_to_tell": 1}, "mean_difference": 1.48, "mean_absolute_difference_as_percent_of_the_mean_size": 17.9, "mean_absolute_difference_in_changes_between_members_as_percent_of_their_mean_size": 25.4}, "HSE06 against r²SCAN+rVV10": {"on_each_member's_sign": {"agree": 6, "disagree": 0}, "on_each_pair's_order": {"agree": 14, "disagree": 0, "too_close_to_tell": 1}, "mean_difference": 0.182, "mean_absolute_difference_as_percent_of_the_mean_size": 2.2, "mean_absolute_difference_in_changes_between_members_as_percent_of_their_mean_size": 3.0}}}, {"quantity": "the wurtzite phase's thickness coupling kt², in %", "methods_and_checks": ["DFT, for one domain at 0 K, from structures that the learned potential PET-MAD proposed. Each functional has its own relaxations. Against measurements, the coupling of stress-free cells in r²SCAN+rVV10 had errors of −4 to +94% (7 values) in AlN and its alloys."], "members": [{"member": "n = 0 (Al40Sc8N48)", "r²SCAN+rVV10": 12.6, "r²SCAN": 11.8, "PBEsol": 13.8, "LDA": 14.9, "HSE06": 12.9}, {"member": "n = 1 (Al39Sc8YN48)", "r²SCAN+rVV10": 12.2, "r²SCAN": 11.5, "PBEsol": 13.6, "LDA": 14.6, "HSE06": 12.6}, {"member": "n = 2 (Al38Sc8Y2N48)", "r²SCAN+rVV10": 12.3, "r²SCAN": 11.5, "PBEsol": 13.8, "LDA": 14.8, "HSE06": 12.8}, {"member": "n = 4 (Al36Sc8Y4N48)", "r²SCAN+rVV10": 14.8, "r²SCAN": 13.9, "PBEsol": 16.8, "LDA": 17.8, "HSE06": 15.4}, {"member": "n = 6 (Al34Sc8Y6N48)", "r²SCAN+rVV10": 16.5, "r²SCAN": 15.5, "PBEsol": 18.7, "LDA": 20.0, "HSE06": 17.1}, {"member": "n = 8 (Al32Sc8Y8N48)", "r²SCAN+rVV10": 16.4, "r²SCAN": 15.4, "PBEsol": 18.7, "LDA": 19.8, "HSE06": 17.0}], "agreement": {"margin": 0.15, "all methods": {"on_each_member's_sign": {"agree": 6, "disagree": 0}, "on_each_pair's_order": {"agree": 12, "disagree": 0, "too_close_to_tell": 3}}, "r²SCAN against r²SCAN+rVV10": {"on_each_member's_sign": {"agree": 6, "disagree": 0}, "on_each_pair's_order": {"agree": 13, "disagree": 0, "too_close_to_tell": 2}, "mean_difference": -0.867, "mean_absolute_difference_as_percent_of_the_mean_size": 6.1, "mean_absolute_difference_in_changes_between_members_as_percent_of_their_mean_size": 6.1}, "PBEsol against r²SCAN+rVV10": {"on_each_member's_sign": {"agree": 6, "disagree": 0}, "on_each_pair's_order": {"agree": 12, "disagree": 0, "too_close_to_tell": 3}, "mean_difference": 1.77, "mean_absolute_difference_as_percent_of_the_mean_size": 12.5, "mean_absolute_difference_in_changes_between_members_as_percent_of_their_mean_size": 23.3}, "LDA against r²SCAN+rVV10": {"on_each_member's_sign": {"agree": 6, "disagree": 0}, "on_each_pair's_order": {"agree": 12, "disagree": 0, "too_close_to_tell": 3}, "mean_difference": 2.85, "mean_absolute_difference_as_percent_of_the_mean_size": 20.2, "mean_absolute_difference_in_changes_between_members_as_percent_of_their_mean_size": 26.4}, "HSE06 against r²SCAN+rVV10": {"on_each_member's_sign": {"agree": 6, "disagree": 0}, "on_each_pair's_order": {"agree": 12, "disagree": 0, "too_close_to_tell": 3}, "mean_difference": 0.5, "mean_absolute_difference_as_percent_of_the_mean_size": 3.5, "mean_absolute_difference_in_changes_between_members_as_percent_of_their_mean_size": 6.1}}}, {"quantity": "the wurtzite phase's C33, in GPa", "methods_and_checks": ["DFT, for one domain at 0 K, from structures that the learned potential PET-MAD proposed. Each functional has its own relaxations. Against measurements, the stiffness of stress-free cells in r²SCAN+rVV10 had errors of −16 to +14% (19 values) in AlN and its alloys."], "members": [{"member": "n = 0 (Al40Sc8N48)", "r²SCAN+rVV10": 285.0, "r²SCAN": 287.0, "PBEsol": 260.0, "LDA": 269.0, "HSE06": 283.0}, {"member": "n = 1 (Al39Sc8YN48)", "r²SCAN+rVV10": 280.0, "r²SCAN": 281.0, "PBEsol": 255.0, "LDA": 263.0, "HSE06": 277.0}, {"member": "n = 2 (Al38Sc8Y2N48)", "r²SCAN+rVV10": 274.0, "r²SCAN": 275.0, "PBEsol": 249.0, "LDA": 257.0, "HSE06": 271.0}, {"member": "n = 4 (Al36Sc8Y4N48)", "r²SCAN+rVV10": 250.0, "r²SCAN": 251.0, "PBEsol": 226.0, "LDA": 234.0, "HSE06": 247.0}, {"member": "n = 6 (Al34Sc8Y6N48)", "r²SCAN+rVV10": 230.0, "r²SCAN": 232.0, "PBEsol": 208.0, "LDA": 214.0, "HSE06": 228.0}, {"member": "n = 8 (Al32Sc8Y8N48)", "r²SCAN+rVV10": 224.0, "r²SCAN": 225.0, "PBEsol": 201.0, "LDA": 209.0, "HSE06": 221.0}], "agreement": {"margin": 1.5, "all methods": {"on_each_member's_sign": {"agree": 6, "disagree": 0}, "on_each_pair's_order": {"agree": 15, "disagree": 0}}, "r²SCAN against r²SCAN+rVV10": {"on_each_member's_sign": {"agree": 6, "disagree": 0}, "on_each_pair's_order": {"agree": 15, "disagree": 0}, "mean_difference": 1.33, "mean_absolute_difference_as_percent_of_the_mean_size": 0.5, "mean_absolute_difference_in_changes_between_members_as_percent_of_their_mean_size": 1.7}, "PBEsol against r²SCAN+rVV10": {"on_each_member's_sign": {"agree": 6, "disagree": 0}, "on_each_pair's_order": {"agree": 15, "disagree": 0}, "mean_difference": -24.0, "mean_absolute_difference_as_percent_of_the_mean_size": 9.3, "mean_absolute_difference_in_changes_between_members_as_percent_of_their_mean_size": 4.6}, "LDA against r²SCAN+rVV10": {"on_each_member's_sign": {"agree": 6, "disagree": 0}, "on_each_pair's_order": {"agree": 15, "disagree": 0}, "mean_difference": -16.2, "mean_absolute_difference_as_percent_of_the_mean_size": 6.3, "mean_absolute_difference_in_changes_between_members_as_percent_of_their_mean_size": 2.7}, "HSE06 against r²SCAN+rVV10": {"on_each_member's_sign": {"agree": 6, "disagree": 0}, "on_each_pair's_order": {"agree": 15, "disagree": 0}, "mean_difference": -2.67, "mean_absolute_difference_as_percent_of_the_mean_size": 1.0, "mean_absolute_difference_in_changes_between_members_as_percent_of_their_mean_size": 1.7}}}]}